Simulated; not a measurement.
{"formula": "KNpH2Cl8", "space_group": "P-1", "property": "altermagnetism and spin splitting", "method": {"name": "r²SCAN+rVV10", "program": "dft", "known_error": "Its classing of a given order agreed with a second analysis for all 137 antiferromagnets in our tests, so it is as sure as the calculated order and structure."}, "notes": ["The values leave out spin–orbit coupling.", "The remaining notes are on the crystal's structure and ground state.", "A partly filled 5f shell has several states in r²SCAN, and a calculation can end in one that is up to 0.1 eV per atom above the lowest, with another gap and another ranking of the magnetic orders.", "The moments on neptunium are the spins alone, without the orbital moment, which opposes the spin and is usually as large or larger. The real moments on neptunium, and their order, may be quite different, or they may vanish.", "r²SCAN puts the filled 5f levels of neptunium too high and the empty ones too low, so the real gap may be much wider than r²SCAN's, as it was by 1.5 to 2 eV in our tests of three dioxides.", "With spin–orbit coupling a gap in r²SCAN+rVV10 is usually too narrow, so it needn't be nearer the real one than the gap without.", "r²SCAN+rVV10 can choose the wrong magnetic order, or give one to a crystal that really has none."], "caution": "The crystal's structure or ground state is in some doubt; see the notes after the results.", "values": {"is_altermagnet": false, "largest_spin_moment_within_a_sphere_μB": 2.15}, "structure": {"cell": {"a": 6.54, "b": 6.663, "c": 7.191, "alpha": 78.58, "beta": 89.44, "gamma": 85.68}, "sites": [["K", "1a", 0, 0, 0], ["Np", "1g", 0, 0.5, 0.5], ["H", "2i", 0.3688, 0.1798, 0.289], ["Cl", "2i", 0.2186, 0.1593, 0.5843], ["Cl", "2i", 0.2863, 0.6611, 0.3051], ["Cl", "2i", 0.1286, 0.6086, 0.7878], ["Cl", "2i", 0.4083, 0.1937, 0.11]], "relaxed_in": "r²SCAN+rVV10", "starting_structure": "a calculated one from the Alexandria database"}, "ground_state": {"method": "r²SCAN+rVV10", "program": "dft", "energy_above_hull_meV_per_atom": 11, "magnetic_order": "antiferromagnetic"}, "notes_on_the_results": {"notes": ["In the calculated order, spins are parallel out to 6.54 Å, and opposed in all of the Np–Np pairs at 6.66 Å and in none at 7.19 Å. The real crystal's pattern can be another.", "It isn't an altermagnet, since a translation takes one spin's atoms to the other's, which makes the two spins' bands the same at every k-point. None of the orders that were searched is one.", "The remaining notes are on the crystal's structure and ground state.", "The crystal's relaxation moved far from the starting structure."]}}